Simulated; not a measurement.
{"formula": "Cs2PuBr4", "space_group": "I4/mmm", "property": "relaxed structure and formation energy", "method": {"name": "r²SCAN+rVV10", "program": "dft", "known_error": "On compounds of Pa to Cm in our tests, with or without rVV10, it missed over 50 measured formation enthalpies by 0.07 to 0.08 eV per atom and 147 volumes by 2.2% on average."}, "notes": ["A learned potential took the relaxation's first steps, and DFT finished it. No distortion of lower symmetry was looked for, except any that an order of spins or orbitals brings, so the crystal may be unstable against one.", "The values with spin–orbit coupling rest on a further run, with no atom moved and the spins started along c. All the others leave it out. With Pa to Cm we haven't tested the coupling's effect on the formation energy against measurement, and it can differ much between functionals and between programs.", "The hull is built from a list of measured and predicted phases of these elements, in the same method. Most of those were relaxed by a learned potential and then loosely by DFT, which in a few left the potential's cell as it was.", "In our tests the cohesive energies of Th to Cm missed by up to 1 eV per atom.", "The density takes Pu's mass number as 244.", "A label such as Br1 counts that element's sites, in the structure's order.", "The formation energy is relative to bcc Cs, distorted δ-Pu (not its usual form, antiferromagnetic in r²SCAN+rVV10, unlike the real metal) and solid Br₂.", "Our list of phases has no other structure of this formula, so none was compared.", "A partly filled 5f shell has several states in r²SCAN, and a calculation can end in one that is up to 0.1 eV per atom above the lowest, with another gap and another ranking of the magnetic orders. In our tests, r²SCAN's volumes for metals with moments on plutonium ran from 6% too small to 10% too large. In our tests, r²SCAN put plutonium's dihalides, Pu₂Cl₅ and Pu₂Br₅ 50 to 150 meV per atom below mixtures of the metal and the trihalide. That is doubtful, since a study of the phase diagram of Pu and PuCl₃ found no lower chloride (Los Alamos report LADC-5728).", "The moments on plutonium are the spins alone, without the orbital moment, which opposes the spin and is usually as large or larger. The real moments on plutonium, and their order, may be quite different, and in many such metals they vanish. With five 5f electrons plutonium's real moment is about 1 μB at most, and with six it is zero, so a larger spin here doesn't mean a larger real moment.", "Plutonium has no stable isotope, so this crystal is radioactive.", "Without a U, r²SCAN+rVV10 can turn an insulating oxide or halide with moments into a metal.", "r²SCAN+rVV10 can give a metal moments that are too large, or that the real one lacks, and can choose the wrong order."], "caution": "Some of these results are doubtful; see the notes after them.", "structure": {"cell": {"a": 5.81, "c": 17.871}, "sites": [["Cs", "4e", 0, 0, 0.363], ["Pu", "2a", 0, 0, 0], ["Br", "4c", 0, 0.5, 0], ["Br", "4e", 0, 0, 0.1657]], "relaxed_in": "r²SCAN+rVV10", "before_relaxation": {"source": "a calculated one from the Alexandria database", "space_group": "I4/mmm", "cell": {"a": 5.858, "c": 18.307}, "sites": [["Cs", "4e", 0, 0, 0.3592], ["Pu", "2a", 0, 0, 0], ["Br", "4c", 0, 0.5, 0], ["Br", "4e", 0, 0, 0.1632]]}}, "values": {"formation_energy_eV_per_atom": -1.921, "energy_above_hull_meV_per_atom": 40, "cohesive_energy_eV_per_atom": 3.52, "band_gap_eV": 0.0, "states_at_fermi_level_per_eV_per_atom": 0.07, "unenhanced_sommerfeld_coefficient_mJ_per_K2_per_mol_of_atoms": 0.17, "density_g_per_cm3": 4.57, "volume_Å3_per_atom": 43.08, "magnetic_order": "ferromagnetic", "kind_of_order_is_decided_in_this_method": false, "net_moment_μB_per_formula_unit": 6.0, "formation_energy_with_spin_orbit_eV_per_atom": -1.868, "band_gap_with_spin_orbit_eV": 0.0, "states_at_fermi_level_with_spin_orbit_per_eV_per_atom": 0.47, "dimensions_of_bonding": 3, "is_polar": false, "nearest_neighbours_Å": {"Pu–Br": 2.9, "Cs–Br": 3.53}, "neighbours": {"Cs": "9 Br (1 at 3.53, 4 at 3.80 and 4 at 4.14 Å)", "Pu": "6 Br (4 at 2.90 and 2 at 2.96 Å) [PuBr₆ octahedron]", "Br1": "2 Pu at 2.90 Å (180° apart) and 4 Cs at 3.80 Å", "Br2": "1 Pu at 2.96 Å and 5 Cs (1 at 3.53 and 4 at 4.14 Å)"}, "lowest_mixture_of_other_formulas": [{"formula": "Cs4Pu6Br19", "space_group": "I23", "share_of_atoms": 0.552, "formation_energy_eV_per_atom": -1.986, "structure_is_from": "Alexandria"}, {"formula": "CsBr", "space_group": "Pm-3m", "share_of_atoms": 0.419, "formation_energy_eV_per_atom": -2.06, "structure_is_from": "the Materials Project"}, {"formula": "Pu", "share_of_atoms": 0.029}], "energy_above_that_mixture_meV_per_atom": 40}, "notes_on_the_results": {"notes": ["The states at the Fermi level are averaged over about 0.1 eV. Its bands overlap so little that this average may be what gives it most of them, so they and the Sommerfeld coefficient are only rough.", "Through its 6 Br, Pu shares corners with 4 Pu (Pu–Br–Pu 180°). That count leaves out Cs.", "The magnetic order is undecided, since the lowest states are too close to rank with confidence.", "Any gap is under 0.05 eV, as the valence and conduction bands touch or nearly do. DFT can miss strong correlation in the 5f bands of plutonium, so the real states at the Fermi level may be quite different.", "With spin–orbit coupling it has no gap, as the valence and conduction bands, of both spins together, overlap by at least 0.06 eV. Without it there is none, as they touch."]}, "run_times": {"relaxation_and_ground_state": ["The learned potential PET-OMat, first guess at the structure, which DFT may not use (7 atoms): 8 s on 4 vCPUs (Intel Xeon).", "r²SCAN+rVV10 single point, 3 runs (7 atoms, spin-polarised): from 32 s (100 k-points, light settings) to 44 s (32 k-points) on 4 vCPUs (Intel Xeon), summing to 1.8 min.", "r²SCAN+rVV10 single point, 5 runs (spin-polarised, light settings): from 14 s (14 atoms, 64 k-points) to 57 s (28 atoms, 64 k-points) on 16 vCPUs, summing to 2.6 min.", "r²SCAN+rVV10 relaxation, 3 runs (spin-polarised): from 61 s (14 atoms, 144 k-points, 2 steps) to 2.9 min (7 atoms, 147 k-points, 7 steps) on 16 vCPUs (Intel Xeon), summing to 5.1 min.", "r²SCAN+rVV10 single point with band energies, 5 runs (7 atoms, 288 k-points, spin-polarised): from 17 s (bands at 19 k-points) to 64 s (bands at 256 k-points) on 16 vCPUs, summing to 3.1 min.", "r²SCAN+rVV10 single point with density of states (7 atoms, 75 k-points, 600-point k-mesh for the density of states, spin-polarised): 33 s on 16 vCPUs (Intel Xeon).", "r²SCAN+rVV10+SOC single point with density of states (7 atoms, 75 k-points, 600-point k-mesh for the density of states): 2.7 min on 16 vCPUs (Intel Xeon).", "r²SCAN+rVV10+SOC single point with band energies (7 atoms, 75 k-points, bands at 14 k-points): 1.8 min on 16 vCPUs (Intel Xeon).", "Together these used 4.3 vCPU-hours."]}}